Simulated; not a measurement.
{"formula": "MgCd4Te5", "space_group": "R3m", "property": "point defect", "of": {"defect": "Mg on Cd's site", "site": ["Cd", "3a", 0, 0, 0.6001]}, "method": {"name": "r²SCAN+rVV10 supercell at one k-point, searched from several starting structures in PBEsol, corrected for its size, and set against HSE06's band edges", "program": "VASP 6.6.1, with our DFT code for the band edges and the permittivity, and pydefect 0.10.1 for the correction", "known_error": "This sort of defect wasn't checked systematically, but donors' levels deeper than 0.1 eV were 0.4 eV from measured ones on average, and anion vacancies' 0.6 eV; formation energies were 0.5 eV off for Schottky and Frenkel pairs, nearly all in halides, and a like calculation of neutral oxygen vacancies was 0.8 eV off."}, "notes": ["Charges from +2 to −2 were calculated, in a supercell of 70 atoms whose images lie 12.2 Å apart. There, at one mean-value k-point, away from Γ, VASP relaxed 19 defect structures with PBEsol, and then, with r²SCAN+rVV10, the best at each charge that the defect held. A relaxation stops, often at its first step in the second functional, once it is predicted to gain under 4 meV more in the first or 8 meV in the second, and that gain is counted. One that runs out of steps may have up to 50 meV left. The size correction (after Kumagai and Oba) uses a static permittivity of 9.6 to 9.8 by axis. Of three sites it is on the one that is lowest at a charge of 0, by 0.00 and 0.01 eV in PBEsol. Its other charges were started only there, and on another site its levels may differ. Of the four sites that Cd has, only three were calculated.", "An electron that might trap itself beside it wasn't sought. Only the nearest neighbours are listed, so longer bonds may be left out.", "The remaining notes are on the crystal's structure and ground state.", "The gap in r²SCAN+rVV10 is typically 20 to 30% too narrow, by our tests.", "With spin–orbit coupling a gap in r²SCAN+rVV10 is usually too narrow, so it needn't be nearer the real one than the gap without."], "caution": "Some of these results are doubtful; see the notes after them.", "values": {"host_band_gap_eV": 1.78, "stable_charges": [0], "transition_levels": [], "formation_energy_with_fermi_level_at_valence_band_top_eV": {"0": 0.0}, "formation_energy_with_fermi_level_in_mid_gap_eV": 0.0, "growth_for_these_energies": {"favours_the_defect": "most", "chemical_potentials_from_elements_at_0_K_eV": {"Mg": -1.02, "Cd": 0.0}, "in_equilibrium_with": ["solid CdTe from the Materials Project", "solid MgTe from the Materials Project"]}}, "structure": {"cell": {"a": 4.601, "c": 56.287}, "sites": [["Mg", "3a", 0, 0, 0], ["Cd", "3a", 0, 0, 0.1998], ["Cd", "3a", 0, 0, 0.3991], ["Cd", "3a", 0, 0, 0.6001], ["Cd", "3a", 0, 0, 0.7995], ["Te", "3a", 0, 0, 0.1496], ["Te", "3a", 0, 0, 0.3488], ["Te", "3a", 0, 0, 0.5499], ["Te", "3a", 0, 0, 0.7493], ["Te", "3a", 0, 0, 0.9504]], "relaxed_in": "r²SCAN+rVV10", "starting_structure": "a calculated one from the Alexandria database"}, "ground_state": {"method": "r²SCAN+rVV10", "program": "our DFT code", "energy_above_hull_meV_per_atom": 1, "magnetic_order": "none"}, "notes_on_the_results": {"notes": ["Aligned by the mean electrostatic potential, HSE06's valence-band top lies 0.23 eV below r²SCAN+rVV10's, and its conduction-band bottom 0.16 eV above r²SCAN+rVV10's, whose gap is 1.39 eV with the supercell's settings. These values leave out spin–orbit coupling, which narrows the ground state's gap by 0.26 eV. Unless it is said below, a deep level stays put while those edges move, so its depth changes by that edge's shift.", "The defect is neutral at every Fermi level, with no level in the gap.", "At a charge of 0, it has 4 Te at 2.80 Å, where Cd had 4 Te at 2.82 Å.", "These energies put the crystal 1 meV per atom above its competing phases of other formulas, which is within the functional's error, so it is taken as level with them, which narrows the chemical potentials' range or fixes them.", "With the Fermi level at the valence-band top, the formation energy is 1.11 eV at a charge of +2. By these runs that charge is never stable, and in a larger cell the defect may not keep it."]}, "run_times": {"this_property": ["Our DFT code, r²SCAN single point, 2 runs (10 atoms): 10 s (25 k-points) and 19 s (128 k-points) on 4 vCPUs (AMD EPYC).", "Our DFT code, r²SCAN single point with band energies, 3 runs (10 atoms): from 15 s (25 k-points, bands at 7 k-points) to 30 s (64 k-points, bands at 4 k-points) on 4 vCPUs, summing to 71 s.", "Our DFT code, HSE06 single point (10 atoms, 49 k-points): 62 s on 16 vCPUs (AMD EPYC).", "Our DFT code, r²SCAN DFPT Γ-point phonons, permittivity and Born charges with their ground state (10 atoms, 100 k-points, further k-points of its own for the field's response): 2.1 min on 16 vCPUs (AMD EPYC).", "pydefect, finite-size charge corrections, 15 runs: 2 to 3 s each on 4 vCPUs (AMD EPYC), summing to 37 s.", "Its runs, timed or not, include those on the perfect crystal, and any on an element, but not those behind its hull of competing phases."]}}